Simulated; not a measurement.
{"formula": "Zr2InC", "space_group": "P6_3/mmc", "property": "the elastic constants, and the bulk, shear and Young's moduli", "method": {"name": "small strains, starting from the crystal as relaxed in revPBE", "program": "our DFT code", "run_in": "revPBE", "as_run": ["Our DFT code strained the relaxed crystal, in revPBE."], "in_general": "The cell is strained slightly along each independent direction, its atoms are relaxed, and the elastic constants are read from the stresses, in the ground state's own method and magnetic order. The moduli are Hill's means for a dense polycrystal at 0 K. They say how a perfect crystal gives at first, and nothing of when it yields or breaks. Our DFT code, VASP or ABINIT gives the forces and stresses, and our own scripts fit the constants to them. Outside our DFT code they also relax the atoms, and they correct VASP's stress for its cutoff."}, "notes": ["Our DFT code strained the relaxed crystal, in revPBE."], "structure": {"cell": {"a": 3.381, "c": 15.193}, "sites": [["Zr", "4f", "1/3", "2/3", 0.5815], ["In", "2c", "1/3", "2/3", 0.25], ["C", "2a", 0, 0, 0]], "relaxed_in": "revPBE", "starting_structure": "a calculated one from the Materials Project"}, "values": {"bulk_modulus_in_GPa": 114, "shear_modulus_in_GPa": 81, "Young's_modulus_in_GPa": 196}, "notes_on_the_results": {"notes": ["Elastic constants in GPa (atoms relaxed under strains of about 2%, x along a and y in the plane of a and b): C₁₁ = 243, C₁₂ = 59.2, C₁₃ = 53.6, C₃₃ = 208, C₄₄ = 70.3.", "A polycrystal, by Hill's mean: bulk modulus 114 GPa, shear modulus 81.0 GPa, Young's modulus 196 GPa, Poisson's ratio 0.21."]}, "run_times": {"this_calculation": ["Our DFT code, revPBE relaxation in a fixed cell for the elastic constants, 4 runs (8 atoms, 2,000 k-points): from 9 s (3 steps) to 36 s (4 steps) on 16 vCPUs (AMD EPYC), summing to 92 s."]}}